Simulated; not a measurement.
{"formula": "IrPdAl2", "space_group": "Fm-3m", "property": "Mössbauer parameters", "of": {"nucleus": "193Ir"}, "method": {"name": "r²SCAN", "program": "dft", "known_error": "In our tests its isomer shifts missed 7 measured ones by 0.12 mm/s on average, of a range of 2.5, but none was in an alloy."}, "notes": ["The parameters are for atoms at rest. They are calculated with harder PAW data than usual. Velocities are for the γ ray of 73 keV.", "The isomer shift is against Ir metal, from the density at the nucleus by a straight line that is fitted to the measured shifts of 7 sites. So few sites make the known error itself unsure, and five of them are complex ions, which we calculated in salts of our own choice.", "The line was fitted to shifts from −2.26 to +0.26 mm/s, so one outside that range may be further off.", "The values leave out spin–orbit coupling."], "values": {"sites": {"Ir": {"isomer_shift_mm_per_s": 0.3, "quadrupole_splitting_mm_per_s": 0}}}, "structure": {"cell": {"a": 6.053}, "sites": [["Ir", "4a", 0, 0, 0], ["Pd", "4b", 0.5, 0.5, 0.5], ["Al", "8c", 0.25, 0.25, 0.25]], "relaxed_in": "r²SCAN", "starting_structure": "a calculated one from the Alexandria database"}, "ground_state": {"method": "r²SCAN", "program": "dft", "energy_above_hull_meV_per_atom": 68, "magnetic_order": "none"}, "notes_on_the_results": {"notes": ["By Löwdin's projections, Ir's d orbitals hold 8.28 electrons. These counts move charge from anions to cations, so they compare only between sites with like neighbours, and to about 0.03 electron."]}, "run_times": {"this_property": ["r²SCAN single point with electric field gradients, 2 runs (4 atoms, 800 eV cutoff): 21 s (19×19×19 k-mesh) and 84 s (26×26×26 k-mesh) on 4 vCPUs (Intel Xeon).", "r²SCAN single point (4 atoms, 16×16×16 k-mesh): 10 s on 4 vCPUs (Intel Xeon).", "Together these used 7.7 vCPU-minutes."]}}